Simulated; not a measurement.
{"formula": "LuRh3B", "space_group": "Pm-3m", "property": "phonon-limited electrical resistivity", "method": {"name": "An attempt at harmonic phonons and their coupling to the electrons by linear response in r²SCAN, without spin–orbit coupling, and then at the Boltzmann equation, whose result our own script scales to the converged plasma energy", "program": "dft", "known_error": "In our tests it gave 0.35 to 1.6 times the measured resistivities of 37 compounds, and typically 0.85 times."}, "notes": ["The DFT code relaxed the crystal again in r²SCAN, where its volume is the same. Linear response gave its harmonic phonons and their coupling to the electrons, on a mesh that stands for a supercell 12 Å wide. The electrons' smearing of 0.4 eV, with which the phonons were calculated, can hide a weak charge-density wave. For the sums over the Fermi surface, the phonons and their coupling were interpolated onto a much denser mesh."], "caution": "Some of these results are doubtful; see the notes after them.", "structure": {"cell": {"a": 4.142}, "sites": [["Lu", "1a", 0, 0, 0], ["Rh", "3c", 0, 0.5, 0.5], ["B", "1b", 0.5, 0.5, 0.5]], "relaxed_in": "r²SCAN", "starting_structure": "a measured one from the Crystallography Open Database"}, "values": {"resistivity_300K_microohm_cm": null}, "ground_state": {"method": "r²SCAN", "program": "dft", "energy_above_hull_meV_per_atom": 0, "magnetic_order": "ferromagnetic", "kind_of_order_is_decided_in_this_method": false}, "notes_on_the_results": {"notes": ["No value is given. The ground state has moments, which a run in PBEsol didn't keep, and this calculation is of the crystal without them.", "The run's numbers follow all the same. They may be far off.", "By the Boltzmann equation, phonons give a perfect crystal 24.4 μΩ cm at 300 K.", "Carriers, in r²SCAN: a plasma energy of 3.76 eV, 0.72 states per eV per atom at the Fermi level, and a root mean square speed of 0.33 × 10⁶ m/s. The density of states is averaged over much less than 0.1 eV, and a mean over that range differs from it.", "Scattering: λ = 0.28, and λ_tr = 0.31 with each collision counted by how much it turns the current. Half of λ_tr comes from phonons under 17.4 meV. The lifetime, by Drude's formula, is 14.2 fs.", "In μΩ cm, the resistivity is 1207 λ_tr over the square of the plasma energy in eV, times 0.94 for how fully 300 K excites the phonons, and times 0.99 for the rest: the current favours the states that scatter least, and the bands change within kT of the Fermi level. With only the temperature and the phonons' excitation changed, as in Ziman's formula, it rises by 0.367% per K at 300 K, and falls to 3.92 μΩ cm at 77 K, where that formula errs high. Half of the resistivity at 77 K comes from phonons under 16.0 meV.", "The mean free path, weighted by the current, is 6.34 nm. A square wire 8 nm wide along an edge of the cubic cell would have 42.9 μΩ cm, if its walls scatter every electron diffusely. Wires in other directions may differ: in our two tests on cubic metals, they gave up to 7% more in NiAl, and about twice as much in ReO₃.", "By Drude's formula, the resistivity is scaled from the plasma energy on the Fermi surface's mesh to the converged one. The mean free path isn't scaled, and its change with the mesh isn't given. With an eighth of the points on the mesh for the Fermi surface, the resistivity comes out within 1%, and the wire's differs by under 1%. The full mesh's density of states is within 3% of the converged one. The phonons' own mesh wasn't refined. The phonons were calculated directly at none of the wavevectors that would double the primitive cell, so an instability there could be missed.", "The remaining notes are on the crystal's structure and ground state.", "The magnetic order is undecided, since the lowest states are too close to rank with confidence. DFT often gives a metal weak moments that the real one lacks, so this one's may not be real."]}, "run_times": {"this_property": ["r²SCAN single point, 2 runs (5 atoms): 6 s (128 k-points) and 8 s (1,372 k-points) on 4 vCPUs (Intel Xeon).", "r²SCAN relaxation (5 atoms, 9×9×9 k-mesh, 2 steps): 6 s on 4 vCPUs (Intel Xeon).", "r²SCAN DFPT electron–phonon coupling with its ground state, Boltzmann resistivity and Eliashberg equations (5 atoms, 9×9×9 k-mesh, 3×3×3 q-mesh, 24×24×24 fine k- and q-mesh): 5.6 min on 16 vCPUs (Intel Xeon).", "Together these used 91 vCPU-minutes."]}}